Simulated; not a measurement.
{"formula": "GaO", "space_group": "Imm2", "property": "relaxed structure and formation energy", "method": {"name": "r²SCAN", "program": "dft", "known_error": "On oxides and halides in our tests, it missed measured formation enthalpies by 0.07 eV per atom and volumes by 1% on average. Its competing phases and elements may have used one too. Put on one zero, their energies agreed within 0.13 meV per atom in nine of ten, but about one magnetic run in fifty ended in another state."}, "notes": ["A learned potential took the relaxation's first steps, and DFT finished it. No distortion of lower symmetry was looked for, except any that an order of spins or orbitals brings, so the crystal may be unstable against one.", "The hull is built from a list of measured and predicted phases of these elements, in the same method. Most of those were relaxed by a learned potential and then loosely by DFT, which in a few left the potential's cell as it was.", "The formation energy is relative to α-Ga and O₂ molecules.", "The gap in r²SCAN is typically 20 to 30% too narrow, by our tests."], "values": {"formation_energy_eV_per_atom": -1.732, "energy_above_hull_meV_per_atom": 37, "cohesive_energy_eV_per_atom": 4.57, "band_gap_eV": 2.09, "gap_is_direct": false, "least_direct_gap_eV": 2.1, "density_g_per_cm3": 4.65, "volume_Å3_per_atom": 15.29, "magnetic_order": "none", "dimensions_of_bonding": 3, "is_polar": true, "nearest_neighbours_Å": {"Ga–O": 1.89}, "neighbours": {"Ga": "3 O (2 at 1.89 and 1 at 1.90 Å) and 1 Ga at 2.43 Å [GaO₃, with angles of 99 and 109°]", "O": "3 Ga (2 at 1.89 and 1 at 1.90 Å)"}, "lowest_mixture_of_other_formulas": [{"formula": "Ga2O3", "space_group": "C2/m", "share_of_atoms": 0.833, "formation_energy_eV_per_atom": -2.087, "structure_is_from": "the Materials Project"}, {"formula": "Ga", "share_of_atoms": 0.167}], "energy_above_that_mixture_meV_per_atom": 7}, "structure": {"cell": {"a": 3.082, "b": 8.15, "c": 4.87}, "sites": [["Ga", "4d", 0, 0.1488, 0], ["O", "4d", 0, 0.2507, 0.3504]], "relaxed_in": "r²SCAN", "before_relaxation": {"source": "a calculated one from the Alexandria database", "space_group": "Imm2", "cell": {"a": 3.125, "b": 8.228, "c": 4.968}, "sites": [["Ga", "4d", 0, 0.1493, 0], ["O", "4d", 0, 0.2519, 0.348]]}}, "notes_on_the_results": {"notes": ["Through its 3 O, Ga shares corners with 6 Ga (Ga–O–Ga 109 to 122°).", "The crystal lies 37 meV per atom above another structure of this formula, one from our own calculations in space group Pbca. That structure has a formation energy of −1.769 eV per atom and 14.3 Å³ per atom, and is listed with 16 atoms in its primitive cell. On its own mesh of k-points, that structure's gap is 2.4 eV in r²SCAN.", "The relaxed crystal is itself among the listed phases, one from Alexandria.", "No moments survive from a start with parallel spins.", "The band gap is indirect, from a point near k = (0.13, 1, 0) to the zone-boundary point k = (0, 1, 0). At their nearest, the two edges' k-points lie 0.27 Å⁻¹ apart. The least direct gap lies at the zone-boundary point k = (0, 1, 0). Here k is in the reciprocal axes of the conventional cell."]}, "run_times": {"relaxation_and_ground_state": ["The learned potential PET-MAD, first guess at the structure, which DFT may not use (4 atoms): 20 s on 4 vCPUs (AMD EPYC).", "r²SCAN single point, 2 runs (4 atoms): 5 s (648 k-points) and 7 s (135 k-points, spin-polarised) on 4 vCPUs.", "r²SCAN relaxation (4 atoms, 135 k-points, 8 steps): 6 s on 4 vCPUs (Intel Xeon 6975P-C).", "r²SCAN single point with band energies, 2 runs (4 atoms, 135 k-points): 4 s (bands at 163 k-points) and 4 s (bands at 11 k-points) on 4 vCPUs.", "Together these used 3.1 vCPU-minutes."]}}